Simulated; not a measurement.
{"formula": "Ca3AsP2", "space_group": "P-62m", "property": "electric field gradients and quadrupole couplings", "method": {"name": "r²SCAN+rVV10", "program": "dft", "known_error": "In our tests on 74 crystals, 83 quadrupole couplings of various elements lay typically 10% from the measured ones, and within 25% four times in five, though small ones can be far off."}, "notes": ["The gradients are for atoms at rest. Vzz is the tensor's principal value of largest size. A coupling is the size of eQVzz/h, for the isotope's tabulated quadrupole moment Q (Stone, IAEA, INDC(NDS)-0833, 2021). A site's number counts its element's sites in the structure's order."], "caution": "The crystal's structure or ground state is in some doubt; see the notes after the results.", "structure": {"cell": {"a": 7.698, "c": 5.757}, "sites": [["Ca", "3f", 0.3181, 0, 0], ["Ca", "3g", 0.641, 0, 0.5], ["As", "2e", 0, 0, 0.2858], ["P", "4h", "1/3", "2/3", 0.2012]], "relaxed_in": "r²SCAN+rVV10", "starting_structure": "a calculated one from the Open Quantum Materials Database"}, "values": {"sites": {"Ca1": {"Vzz_1e21_V_per_m2": -0.8, "asymmetry": 0.2, "isotope": "43Ca", "quadrupole_coupling_size_MHz": 0.785, "highest_NQR_line_MHz": 0.168}, "Ca2": {"Vzz_1e21_V_per_m2": -1.13, "asymmetry": 0.47, "isotope": "43Ca", "quadrupole_coupling_size_MHz": 1.11, "highest_NQR_line_MHz": 0.233}, "As": {"Vzz_1e21_V_per_m2": 30.1, "asymmetry": 0.0, "Vzz_axis": "along c (towards a neighbouring As)", "isotope": "75As", "quadrupole_coupling_size_MHz": 226, "highest_NQR_line_MHz": 113}, "P": {"Vzz_1e21_V_per_m2": 12.7, "asymmetry": 0.0}}}, "ground_state": {"method": "r²SCAN+rVV10", "program": "dft", "energy_above_hull_meV_per_atom": 10, "magnetic_order": "none"}, "notes_on_the_results": {"notes": ["By Löwdin's projections, As's p orbital along the axis of Vzz holds 0.97 electrons, and the two across it 1.51 each on average. These counts move charge from anions to cations, so they compare only between sites with like neighbours, and to about 0.03 electron. In our tests such counts followed large changes of a gradient, but not always those of about 10%.", "The remaining notes are on the crystal's structure and ground state.", "At its size, the gap in r²SCAN+rVV10 is typically 20 to 40% too narrow, by our tests, and can be under half the real one."]}, "run_times": {"this_property": ["r²SCAN+rVV10 single point with electric field gradients (12 atoms, 175 k-points): 16 s on 4 vCPUs (AMD EPYC).", "r²SCAN+rVV10 single point (12 atoms, 175 k-points): 32 s on 4 vCPUs (AMD EPYC).", "Together these used 3.2 vCPU-minutes."]}}